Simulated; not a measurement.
{"fragment": "Hf(cyclo[CCHCHCHCH])CpCl2", "formula": "HfC10H9Cl2", "abbreviations": {"Cp": "cyclopentadienyl, C5H5"}, "face": "HfSi(210)", "about": "Part of a network of reactions for the thermal atomic layer deposition of HfSi on itself. The slab was cut from the crystal at rev-vdW-DF2's lattice (a = 6.878, b = 3.778, c = 5.234 Å), and is 6.0 Å thick, with its lowest 42% of atoms held and Si outermost. In rev-vdW-DF2 it had the lowest surface energy of 39 endings of 9 low-index faces that aren't polar, each in its smallest cell, at chemical potentials midway between those of the film's equilibria with its two neighbouring solids. In rev-vdW-DF2's tests of this slab with Cl, CO and an adatom, a finer k-mesh than the energies' moved an energy of adsorption by up to 0.004 eV (0.2%), a wider cell (where the site was the same) by 0.009 eV (0.5%), and more held layers by 0.07 eV (4.1%), where the percentages are of those energies' mean size.", "method": "Plane-wave PAW DFT. rev-vdW-DF2 made the structures and vibrations, from starts that learned potentials proposed, and r²SCAN+rVV10, optB88-vdW and RPBE are single points on those structures. optB88-vdW is close kin to rev-vdW-DF2, so their agreement shows little, and RPBE has no dispersion, so it binds large fragments too weakly. A star marks what is adsorbed. Each fragment is alone in its cell on a clean face, where a film that grows is crowded and rough. Energies are electronic, with no zero-point energy unless they say so. The slab is Hf48Si48, with its lowest 40 atoms held, in a cell of 2.14 nm² by 25 Å, with a dipole correction. Its k-mesh is 2×2 shifted for structures and 2×2 shifted for energies, which are extrapolated from a Gaussian smearing of 0.2 eV. Each energy had a search for lower electronic states. rev-vdW-DF2's also tested for a magnet, and the other methods have spin only where it found one. Free molecules and solids were relaxed in rev-vdW-DF2 too, in cells and meshes of their own, and each method has one cutoff for them and the slab. Atoms count as bonded within 1.22 times the sum of their covalent radii plus 0.1 Å, and hollows of different stacking aren't told apart. Wavenumbers are with the slab held still, so by the reduced mass the stretch of a bond to one of its atoms is too low, by up to about half where that atom is much the lighter.", "search": "The learned potential PET-MAD relaxed 112 starts, which were made by docking it at random sites. It then tried 96 changes to the lowest. Another learned potential relaxed 144 more starts. DFT relaxed 4 of the proposed structures.", "known_errors": ["Against 9 binding energies of H, O and small molecules on Ru, Rh and Ir, derived from measurements, the mean absolute error was 0.33 eV (29% of the mean size) in rev-vdW-DF2, 0.49 (43%) in r²SCAN+rVV10, 0.33 (29%) in optB88-vdW and 0.29 (25%) in RPBE. In rev-vdW-DF2, all of them were too strong. RPBE's error is mostly that of NH₃ and two alkanes, which it binds too weakly or not at all. In rev-vdW-DF2, 7 differences between them of over 0.2 eV (0.61 on average) were 25% off, and 100% had the right sign. So rev-vdW-DF2 missed our pass mark (0.2 eV and 25%, with differences under 50% off and 85% right in sign). Trends between faces are barely tested. No measured case had a halogen, a precursor or a large ligand, or was on Mo or a compound.", "In all 26 whole reactions that were checked against tabulated enthalpies (of metal halides, carbonyls and RuO₄), all four methods put the way from the gaseous precursor to the film too far uphill, by a mean 1.6 to 1.9 eV a molecule (47% to 57% of the mean size). Their spread doesn't show this error, and how it's shared among the steps is unknown.", "A random 75 early fragments were searched again, about three times as hard and from another seed. In rev-vdW-DF2 that found a state over 0.1 eV lower (3% of a mean formation energy) in 6 of them, by at most 0.8 eV. The larger ones among them had had about 50 to 65 starts on PET-MAD, where later ones have 112."], "first_starts_that_became_something_else_on_PET-MAD": {"Hf(cyclo[CCHCHCHCH])CpCl* + Cl*": 15, "Hf([CH]1[CH][CH][C]([CH]2[CH][CH][CH][CH]2)[CH]1)Cl2*": 7, "Hf(cyclo[CCHCHCHCH])Cl2* + (Cp)*": 3, "Hf([CH]1[CH][CH][C]([CH]2[CH][CH][CH][CH]2)[CH]1)Cl* + Cl*": 1}, "formation_energy_eV": {"reaction": "Hf(solid) + 10 CH4(g) + 2 HCl(g) → Hf(cyclo[CCHCHCHCH])CpCl2* + 16.5 H2(g)", "rev-vdW-DF2": 4.95, "r²SCAN+rVV10": 6.0, "optB88-vdW": 4.74, "RPBE": 8.7, "range": "3.96 eV, 65% of their mean size (1.26 eV without RPBE)", "signs": "agree"}, "in_rev-vdW-DF2": {"bonded": "Hf to 1 Hf and 1 Si; C to 1 Hf and 1 Si; C to 1 Hf (×4); Cl to 1 Hf", "bonds_to_the_slab_Å": {"Hf1–Si(s)": [2.78], "Hf1–Hf(s)": [3.48], "C12–Si(s)": [2.03], "C12–Hf(s)": [2.4], "C13–Hf(s)": [2.4], "C15–Hf(s)": [2.55], "C17–Hf(s)": [2.58], "C19–Hf(s)": [2.45], "Cl21–Hf(s)": [2.57]}, "own_bonds_Å": {"Hf1–C2": 2.49, "Hf1–C4": 2.48, "C2–C4": 1.42, "Hf1–C6": 2.49, "C4–C6": 1.42, "Hf1–C8": 2.49, "C6–C8": 1.42, "Hf1–C10": 2.5, "C2–C10": 1.42, "C8–C10": 1.42, "Hf1–C12": 2.32, "C12–C13": 1.47, "C13–C15": 1.42, "C15–C17": 1.42, "C12–C19": 1.46, "C17–C19": 1.41, "Hf1–Cl21": 2.45, "Hf1–Cl22": 2.37}, "bader_charge_e": -1.05, "bader_charges_e": {"Hf1": 2.02, "C2": -0.17, "C4": -0.15, "C6": -0.13, "C8": -0.15, "C10": -0.16, "C12": -0.87, "C13": -0.26, "C15": -0.12, "C17": -0.1, "C19": -0.16, "Cl21": -0.67, "Cl22": -0.62}, "work_function_eV": {"clean": 4.4, "with_it": 4.05}, "d_band_centre_of_the_bonded_atoms_when_clean_eV": 1.36, "largest_move_of_a_slab_atom_Å": 0.26, "wavenumbers_cm-1": "34 44 58 70 86 88 101 111 121 135 187 222 230 251 265 272 290 295 325 328 376 580 598 601 609 771 786 791 798 803 811 817 833 834 868 881 886 899 953 1005 1009 1027 1049 1050 1058 1086 1121 1125 1244 1247 1305 1357 1361 1386 1393 1424 1426 2902 3098 3112 3125 3139 3142 3146 3147 3162", "poses_and_their_eV_above_it_on_the_structures_mesh": [["Hf to 1 Hf and 1 Si; C to 1 Hf and 1 Si; C to 1 Hf (×4); Cl to 1 Hf", 0.0], ["Hf to 2 Hf and 1 Si; C to 2 Hf; C to 1 Hf (×4); Cl to 1 Hf (×2)", 0.1], ["Hf to 3 Hf and 1 Si; C to 1 Hf (×3); Cl to 1 Hf (×2)", 0.31], ["Hf to 1 Hf and 1 Si; C to 1 Hf (×3); Cl to 1 Hf (×2)", 0.32]], "structure_Å": "Hf1 0.00 0.00 2.67; C2 -1.72 1.77 2.99; H3 -2.48 1.92 2.22; C4 -1.82 0.90 4.11; H5 -2.66 0.25 4.35; C6 -0.62 1.02 4.86; H7 -0.37 0.46 5.76; C8 0.22 1.95 4.20; H9 1.23 2.24 4.51; C10 -0.46 2.42 3.05; H11 -0.10 3.14 2.32; C12 1.94 0.70 1.61; C13 2.96 -0.36 1.55; H14 2.73 -1.44 1.53; C15 4.19 0.18 2.02; H16 5.12 -0.37 2.16; C17 3.99 1.55 2.32; H18 4.75 2.23 2.71; C19 2.65 1.90 2.04; H20 2.22 2.88 2.18; Cl21 -1.72 -1.68 2.20; Cl22 1.22 -1.52 4.03; Hf(s) -1.10 -1.46 -0.28; Si(s) 0.70 0.43 0.02; Hf(s) 3.45 1.24 -0.18"}, "notes_on_the_results": {"doubts": ["It has a ring that lies on the slab, and holds its Hf by only one carbon, so it's well on the way to splitting."]}, "run_times": ["a search for a fragment's poses with the learned potential PET-MAD (118 atoms): 1,571 s on 16 vCPUs (AMD EPYC).", "relaxations with a learned potential, and not DFT (118 atoms): 41 s on one shared H100.", "rev-vdW-DF2 relaxation of a slab, 5 runs (96 to 118 atoms): 89 to 1,944 s each on 16 vCPUs (AMD EPYC, Intel Xeon).", "rev-vdW-DF2 single point on a slab, with a search for lower electronic states, 3 runs (96 to 118 atoms): 130 to 388 s each on 16 vCPUs (AMD EPYC, Intel Xeon).", "r²SCAN+rVV10 single point on a slab, with a search for lower electronic states, 2 runs (96 to 118 atoms): 327 to 452 s each on 16 vCPUs (Intel Xeon).", "optB88-vdW single point on a slab, with a search for lower electronic states, 2 runs (96 to 118 atoms): 138 to 199 s each on 16 vCPUs (Intel Xeon).", "RPBE single point on a slab, with a search for lower electronic states, 2 runs (96 to 118 atoms): 66 to 184 s each on 16 vCPUs (AMD EPYC, Intel Xeon).", "rev-vdW-DF2 force constants of an adsorbate by finite differences in the DFT code, 4 runs (118 atoms): 1,623 to 2,516 s each on 16 vCPUs (AMD EPYC, Intel Xeon)."]}